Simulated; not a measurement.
{"formula": "Cs3Sc2US6", "space_group": "C2/m", "property": "Bader charges", "method": {"name": "r²SCAN+rVV10, with Bader's analysis of the density", "program": "our DFT code", "known_error": "In our tests on over 100 crystals, our DFT code's and VASP's mean charges of an element differed by 0.01 e in the median, and by about 0.3 e at most, in perchlorates, where our DFT code's match a calculation with all the electrons."}, "notes": ["A Bader charge is not an oxidation state: in a salt it's usually smaller, and in an alloy it also counts how the atoms share the space.", "Our own script averages the atoms' charges, and gives any maximum of the density on a bond between two like atoms of a non-metal or metalloid to those atoms.", "Electrons between the atoms, as in an electride, count as an atom's unless the density has a maximum there.", "The values leave out spin–orbit coupling.", "The remaining notes are on the crystal's structure and ground state.", "A partly filled 5f shell has several states in r²SCAN, and a calculation can end in one that is up to 0.1 eV per atom above the lowest, with another gap and another ranking of the magnetic orders.", "The ground state's moments on uranium are the spins alone, without the orbital moments that spin–orbit coupling brings. The real moments on uranium, and their order, may be quite different, or they may vanish.", "r²SCAN puts the filled 5f levels of uranium too high and the empty ones too low, which can close a gap, and then makes its magnetic order unreliable.", "r²SCAN+rVV10 can give a metal moments that are too large, or that the real one lacks, and can choose the wrong order."], "caution": "The crystal's structure or ground state is in some doubt; see the notes after the results.", "structure": {"cell": {"a": 6.863, "b": 11.884, "c": 8.298, "beta": 106.01}, "sites": [["Cs", "2a", 0, 0, 0], ["Cs", "4g", 0, 0.3354, 0], ["Sc", "4h", 0, 0.1668, 0.5], ["U", "2d", 0, 0.5, 0.5], ["S", "4i", 0.2086, 0, 0.6774], ["S", "8j", 0.2348, 0.3247, 0.6785]], "relaxed_in": "r²SCAN+rVV10", "starting_structure": "a calculated one from the Alexandria database"}, "values": {"mean_charges_e": {"Cs": 0.77, "Sc": 1.88, "U": 1.98, "S": -1.34}, "mean_basin_volumes_Å3": {"Cs": 33.8, "Sc": 10.7, "U": 21.0, "S": 30.3}}, "ground_state": {"method": "r²SCAN+rVV10", "program": "our DFT code", "energy_above_hull_meV_per_atom": 13, "magnetic_order": "ferromagnetic", "kind_of_order_is_decided_in_this_method": false}, "notes_on_the_results": {"notes": ["The remaining notes are on the crystal's structure and ground state.", "The magnetic order is undecided, since the lowest states are too close to rank with confidence.", "The ground state's bands, in r²SCAN+rVV10, touch or overlap only slightly, and that functional can close a real gap."]}, "run_times": {"this_property": ["Our DFT code, r²SCAN+rVV10 single point with Bader charges (12 atoms, 384 k-points, spin-polarised): 13 min on 16 vCPUs (Intel Xeon)."]}}